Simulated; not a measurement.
{"material": "Ia-3 Lu₂O₃(110) on P6₃/mmc Ti(10-11), which rearranged", "what": "A dielectric film's permittivity, and the inverse capacitance of its ideal interface, calculated in r²SCAN+rVV10", "check_against_measurements": "The interface capacitance from this method failed its check against measurements, so it is only an ideal, abrupt interface's and shouldn't be taken for a real device's. On six measured capacitors it did worse than guessing, being about 60 m²/F too low for two of amorphous Al₂O₃, for which sapphire stood in, and from 7 too low to 9 too high for the others. The permittivities were far better than guessing, but also missed the bars that were set beforehand: the static one through a few crystals with soft modes, and the electronic one narrowly.", "cell": {"method": "Both lattices are from r²SCAN+rVV10 in VASP, and the electrode is strained to fit the film. This is the pair's smallest fit, whose faces needn't be those that would grow. The learned potential PET-MAD, with D3's dispersion, relaxed 32 placings and chose the endings and how the two lie. r²SCAN+rVV10 in our DFT code then relaxed the stack to 0.01 eV/Å, within any symmetry that it nearly had, and with the electrode's last 3 Å held where that potential left it. The DFT runs have no spin. It wasn't searched for unstable modes, and nothing tests whether the two would react.", "film": {"bulk_lattice_lengths_A": [10.239, 10.239, 10.239], "atoms": 140, "thickness_between_outer_atoms_A": 24.5, "plane_at_the_interface_before_relaxing": "4 O and 3 Lu"}, "electrode": {"bulk_lattice_lengths_A": [2.93, 2.93, 4.638], "atoms": 50, "thickness_between_outer_atoms_A": 10.0, "plane_at_the_interface_before_relaxing": "10 Ti", "strain_in_the_plane": "−1.1% and −3.1%"}, "shortest_distance_across": "1.92 Å, from the electrode's Ti to the film's O"}, "warnings": ["Some of these results are doubtful; see the notes after them."], "with_frozen_ions": {"method": "r²SCAN+rVV10, with electrons and then holes drawn in by a charged sheet over the film. The ions are frozen.", "program": "our DFT code", "no_value": "The gate changed the filling of the film's own levels by more than our limit, which is 2% of the added carriers, with both electrons and holes. That says nothing of a real stack's leakage, since this functional's gaps are too narrow and the levels may belong to the film's cut faces."}, "bulk_crystal": {"method": "The dielectric response of the film's bulk crystal in r²SCAN+rVV10, along the film's normal, at 0 K and in a fixed cell", "program": "our DFT code", "known_error": "Against measurements, the electronic value was 5% too high on average (41 crystals). The static one was a median of 5% off (43), but up to 60% too high where a mode is soft, and over three times too high in rutile.", "pressure_at_this_lattice_GPa": 4.4, "static_permittivity": 11.8, "electronic_permittivity": 3.94}, "structure": {"about": "As relaxed above. The first 140 atoms are the film's.", "cell_in_the_plane_A": [[8.868, 0.0], [-2.956, 8.36]], "symbols": "Lu O O O Lu Lu O O O Lu O Lu O O Lu Lu O O Lu O Lu O O O Lu Lu O O O Lu O Lu O O Lu Lu O O Lu O Lu O O O Lu Lu O O O Lu O Lu O O Lu Lu O O Lu O Lu O O O Lu Lu O O O Lu O Lu O O Lu Lu O O Lu O Lu O O O Lu Lu O O O Lu O Lu O O Lu Lu O O Lu O Lu O O O Lu Lu O O O Lu O Lu O O Lu Lu O O Lu O Lu O O O Lu Lu O O O Lu O Lu O O Lu Lu O O Lu O Ti Ti Ti Ti Ti Ti Ti Ti Ti Ti Ti Ti Ti Ti Ti Ti Ti Ti Ti Ti Ti Ti Ti Ti Ti Ti Ti Ti Ti Ti Ti Ti Ti Ti Ti Ti Ti Ti Ti Ti Ti Ti Ti Ti Ti Ti Ti Ti Ti Ti", "positions_A": "7.52 0.80 41.48; 2.20 3.59 41.54; -1.01 4.96 41.54; 0.79 0.82 41.47; -1.76 7.02 41.28; 4.14 2.87 41.26; 0.30 7.38 41.15; 4.84 7.16 41.19; 5.41 1.18 41.34; 1.08 5.35 41.09; 5.10 4.12 39.93; 1.22 2.23 39.94; 7.80 2.02 39.80; 2.42 6.40 39.64; 1.45 8.35 39.70; 7.29 4.18 39.61; 3.36 1.97 39.53; -2.07 6.32 39.28; 4.53 6.16 39.31; 0.59 4.29 39.27; 4.56 3.00 37.96; 0.39 7.36 37.91; 0.94 1.29 37.93; 5.40 0.93 37.83; 7.53 1.35 37.72; 1.58 5.53 37.74; 4.86 7.57 37.64; 6.66 3.45 37.58; 3.71 4.96 37.56; -1.73 7.50 37.49; 0.75 4.21 36.23; 4.19 0.16 36.18; 3.61 2.36 36.13; 6.56 5.99 35.98; 1.41 2.12 35.92; 4.37 6.29 35.90; 2.18 6.61 35.82; 8.09 1.87 35.66; -1.37 4.07 35.66; 2.06 0.04 35.58; 1.60 5.11 34.31; 5.01 7.61 34.23; 5.01 0.77 34.22; 3.86 5.02 34.15; 4.17 2.87 34.06; -1.74 7.07 34.07; 6.29 3.31 33.98; 1.90 2.97 33.91; -0.52 5.25 33.90; 7.13 1.20 33.82; -0.78 8.31 32.55; 4.17 6.42 32.48; 1.91 6.23 32.46; -0.52 2.25 32.31; 7.32 4.21 32.23; 4.37 0.02 32.23; 6.29 6.16 32.14; 3.87 2.17 31.99; 1.61 1.99 31.98; 6.55 0.10 31.90; -1.35 7.21 30.64; 6.30 3.16 30.55; 3.88 5.44 30.54; -0.51 5.10 30.47; 1.61 5.53 30.39; 7.51 1.34 30.39; 1.92 3.38 30.30; 0.77 7.64 30.23; 0.77 0.80 30.22; 4.18 3.29 30.14; 3.71 8.38 28.87; 7.14 4.35 28.80; -2.30 6.55 28.78; 3.60 1.80 28.63; 4.37 6.29 28.55; 1.41 2.11 28.55; -0.77 2.43 28.46; 2.18 6.04 28.31; 1.60 8.24 28.31; 5.02 4.21 28.22; 7.52 0.93 26.96; 2.06 3.43 26.87; -0.90 4.95 26.87; 0.91 0.84 26.80; -1.74 7.06 26.71; 4.18 2.89 26.72; 0.38 7.48 26.62; 4.86 7.15 26.55; 5.39 1.07 26.54; 1.22 5.38 26.46; 5.14 4.13 25.20; 1.22 2.24 25.12; 7.82 2.05 25.11; 2.44 6.43 24.95; 4.37 0.02 24.88; -1.54 4.20 24.88; 3.34 1.98 24.79; -2.04 6.36 24.63; 4.57 6.17 24.62; 0.64 4.28 24.54; 4.56 3.02 23.30; 0.39 7.34 23.19; 0.93 1.26 23.19; 5.40 0.92 23.12; 7.53 1.35 23.04; 1.61 5.52 23.03; 4.87 7.57 22.94; 6.69 3.45 22.89; 3.73 4.98 22.85; -1.73 7.47 22.78; 0.77 4.20 21.51; 4.18 0.17 21.45; 3.60 2.36 21.46; 6.54 5.99 21.27; 1.42 2.12 21.20; 4.37 6.31 21.19; 2.18 6.62 21.10; 8.09 1.83 20.95; -1.35 4.07 20.99; 2.07 0.02 20.84; 1.60 5.14 19.58; 5.02 7.54 19.42; 5.04 0.78 19.53; 3.84 5.05 19.45; 4.22 2.94 19.42; -1.73 7.09 19.32; 6.35 3.31 19.32; 1.91 2.99 19.23; -0.53 5.29 19.24; 7.14 1.15 19.11; 2.09 0.01 17.80; 4.19 6.32 17.69; 1.84 6.30 17.72; -0.57 2.12 17.61; -1.44 4.18 17.60; 4.35 0.11 17.54; 6.38 6.12 17.20; 3.94 2.27 17.42; 1.61 2.09 17.30; 3.65 8.36 17.02; 5.61 0.27 6.00; 7.19 2.50 6.35; 7.42 0.31 8.09; 0.14 2.55 8.49; 6.90 2.19 10.41; 3.72 7.78 10.77; -0.12 2.27 12.47; 6.22 1.07 13.12; 3.27 7.50 15.01; 7.41 1.52 15.79; 5.02 6.96 6.00; 0.69 0.83 6.35; -2.04 7.00 8.09; 2.50 0.88 8.49; 0.30 0.31 10.57; 6.22 6.01 10.77; 2.26 0.49 12.39; 5.86 8.22 13.87; 5.87 5.33 15.14; -1.28 7.37 16.03; -1.48 5.29 6.00; 0.10 7.52 6.35; 0.33 5.33 8.09; 1.91 7.57 8.49; -0.10 7.10 10.38; -0.39 4.44 10.84; 1.67 7.16 12.65; -1.08 6.20 13.23; -0.50 3.93 14.62; 1.12 5.96 15.90; 3.25 1.94 6.00; 4.83 4.17 6.35; 5.06 1.99 8.09; 6.64 4.22 8.49; 4.54 3.83 10.38; 4.43 1.02 10.78; 6.31 3.87 12.73; 3.79 2.88 12.89; 3.74 0.31 14.52; 4.71 2.68 15.71; 0.88 3.61 6.00; 2.46 5.85 6.35; 2.69 3.66 8.09; 4.27 5.89 8.49; 2.26 5.46 10.33; 1.94 2.62 10.66; 4.29 5.91 12.69; 1.58 4.49 12.83; 1.72 2.23 14.42; 3.21 4.68 14.88"}, "notes_on_the_results": {"warnings": ["The electrode's bonds have changed by 0.21 Å rms since it was joined, so it may no longer have the named structure."]}, "run_times": ["structure search with the learned potential PET-MAD and D3 (190 atoms): 364 s on 16 vCPUs (AMD EPYC).", "r²SCAN+rVV10 relaxation of the stack in our DFT code (190 atoms): 1,728 s on 32 vCPUs (AMD EPYC).", "r²SCAN+rVV10 gating of the stack with frozen ions in our DFT code (190 atoms): 1,773 s on 32 vCPUs (AMD EPYC).", "r²SCAN+rVV10 gating of the stack in our DFT code, with no result: 1,958 s on 32 vCPUs (AMD EPYC).", "r²SCAN+rVV10 dielectric response of the bulk crystal in our DFT code (40 atoms): 186 s on 32 vCPUs (AMD EPYC)."]}